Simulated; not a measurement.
{"property": "adsorption energy", "adsorbate": "AlF3", "adsorbate_name": "aluminium trifluoride", "adsorbate_formula": "AlF3", "surface": "bare Cu(111)", "series": ["Adsorption of compounds of Al on bare Cu(111), changing the ligands", "Adsorption of the compounds MF3 on bare Cu(111), changing the central atom M", "Adsorption of AlF3 on the metals, nitrides and oxides that meet in selective deposition, changing the surface"], "definition": "The energy of the slab with one adsorbate, less those of the relaxed clean slab and the free adsorbate, so that a negative one means binding. It has no zero-point, thermal or spin–orbit term.", "method": "Plane-wave PAW DFT, with a dipole correction and Gaussian smearing of 0.2 eV, extrapolated to none. r²SCAN+rVV10 relaxed the slabs at a cutoff of 570 eV with a shifted 2×2 mesh, and their energies are single points with a shifted 4×4 mesh. rev-vdW-DF2 and vdW-DF2 each relaxed the lowest structure and its references again, with no search of its own (so a looser form may be lower in it) and with the slab scaled to its own lattice, at 510 eV (570 for vdW-DF2). The free adsorbate is in a box, at Γ with 0.01 eV of smearing. The DFT code's cutoffs are the middle of a smooth edge, and its single points have its search for lower electronic states. The slab's runs have no spin.", "slab": "The slab was cut from the bulk crystal, with 4 atomic layers. The lowest 2 are held at the bulk's places. Its cell has 64 Cu, and one adsorbate on one side, which is 1.14 per nm².", "search": "The learned potential PET-MAD with D3 and another learned potential proposed poses from 208 starts and 48 further moves. DFT took a few steps in 10 trials, and went on to relax 4. The search was for the whole molecule, and didn't look for its reactions, whose products may lie much lower. Starts were put in contact, so a barrier may lie between the gas and a structure here.", "known_errors": "Against 16 measured energies of NH₃ and small organic molecules on Cu, Ag, Au and Pt, r²SCAN+rVV10 failed our check. It missed them by 0.22 eV on average (31% of their mean), always binding too strongly, and changes between like cases by 0.22 eV (42%). The other methods' errors in the energies were 11% in rev-vdW-DF2, 34% in vdW-DF2 and 55% in RPBE (4 cases). None of those adsorbates had Al or F. Against the RPA on its own structures, on Cu, Ru, Mo and TiN, r²SCAN+rVV10 bound molecules more strongly by 0.42 eV on average (44%, in 38 cases), and atoms and radicals by 0.45 eV (12%, in 17). rev-vdW-DF2 did so by 21% and 13%. In 70 random cases, two searches that were at least as thorough as this one differed by over 0.05 eV in five (by up to 1.2 eV, or about 50%), and in a sixth only one of them found a minimum with the molecule whole. So a lower structure is missed in a few per cent or more. In 25 cases, 1.3 to 2 times the area moved the energy by 0.02 eV on average (1%), and 0.19 at most. On ten metallic faces two more held layers moved CO's and O's energies by 0.06 eV on average (2%), and by 0.13 at most.", "notes": ["The energies count from a single molecule, but its vapour can be largely dimers or larger clusters, from which it would bind less strongly."], "adsorption_energy_eV": {"r²SCAN+rVV10": -1.21, "rev-vdW-DF2": -0.88, "vdW-DF2": -0.63}, "agreement": "The 3 functionals agree on the sign. They span 0.58 eV, or 48% of r²SCAN+rVV10's value.", "log10_of_the_desorption_rate_per_s": {"about": "Only an estimate, which takes the binding energy for the barrier. Its prefactor of 1e16 per second is assumed, and could be off by two or three powers of ten. Each 0.1 eV of error in the energy is about another, and r²SCAN+rVV10 mostly binds too strongly, so the true rate is probably higher, and may lie outside the range. A reaction may come first.", "150 °C": {"r²SCAN+rVV10": 2, "range_over_the_functionals": [2, 8]}, "300 °C": {"r²SCAN+rVV10": 5, "range_over_the_functionals": [5, 10]}}, "in_r²SCAN+rVV10": {"geometry": {"about": "A bond here is a distance within 0.4 Å of the sum of two covalent radii, or 0.3 Å with H.", "binding": "Its Al is bonded to 1 Cu of the surface; 2 of its F are each bonded to 1 Cu of the surface.", "bonds_to_the_surface": {"adsorbate Al (which had bonds to 3 F) to surface Cu": {"ang": [2.52], "bond_index_ICOBI": [0.34]}, "adsorbate F (which had bonds to 1 Al) to surface Cu": {"ang": [2.27, 2.28], "bond_index_ICOBI": [0.06, 0.06]}}, "height_of_its_lowest_Al_over_the_outermost_Cu_ang": 2.23, "its_most_changed_bonds_free_and_adsorbed_ang": {"Al–F": [[1.627, 1.695], [1.627, 1.694], [1.627, 1.647]]}, "angles_free_and_adsorbed_deg": {"at its bonded Al": [[119.9, 120.0, 120.1], [107.9, 116.1, 116.1]]}, "largest_move_in_the_slab_but_for_H_ang": {"Cu": 0.06}, "shortest_distance_to_its_periodic_images_ang": 7.33}, "parts_of_the_energy_eV": {"straining_the_slab": 0.03, "straining_the_adsorbate": 0.67, "joining_the_two_in_those_shapes": -1.91}, "rVV10's_term_within_the_whole_eV": -0.26, "bader_charges_e": {"net_on_the_adsorbate's_atoms": -0.12, "at_its_closest_bonds_before_and_after": {"adsorbate Al (which had bonds to 3 F)": [2.6, 2.51], "adsorbate F (which had bonds to 1 Al)": [-0.87, -0.87], "surface Cu": [-0.03, -0.43]}}, "dipole_of_the_free_adsorbate_debye": 0.01, "work_function_clean_and_covered_eV": [4.93, 5.79], "d_band_centre_of_the_clean_site_from_the_fermi_level_eV": {"Cu": -2.6}, "vibrations": {"about": "Harmonic and unscaled. The slab is fixed but for atoms bonded to the adsorbate (unless 6.5 or more times as heavy as their partner), so some modes are partly the slab's. The zero-point change is with all of it fixed. The adsorbed list has only modes with over 12% of their kinetic energy on the adsorbate. Modes against the surface are rough, and those under 100 cm⁻¹ aren't listed.", "free_per_cm": [965, 963, 696, 287, 245, 244], "adsorbed_per_cm": [868, 752, 619, 326, 226, 220, 211, 162, 108, 107], "change_of_zero_point_energy_on_adsorption_eV": 0.0}, "structure": {"about": "In Å, from the slab's nearest atom, with z along the outward normal.", "cell_ang": [[10.07, 0.0, 0.0], [-5.035, 8.721, 0.0], [0.0, 0.0, 23.0]], "adsorbate": ["Al 0.33 1.67 2.18", "F 1.48 2.34 3.14", "F 0.17 -0.01 2.27", "F -1.21 2.35 2.28"], "nearest_atoms_of_the_slab": ["Cu 0.00 0.00 0.00", "Cu -1.28 2.21 0.00", "Cu 1.25 2.20 -0.11", "Cu 2.51 0.02 -0.06", "Cu 0.00 4.38 -0.06", "Cu 1.25 -2.18 -0.06", "Cu -2.54 4.39 -0.06", "Cu -1.28 -2.18 -0.07", "Cu -3.81 2.19 -0.07", "Cu -2.55 0.00 -0.07"]}}, "as_the_other_functionals_relaxed_it": {"rev-vdW-DF2": {"lattice_longer_by_percent": 1.3, "binding": "Its Al is bonded to 3 Cu of the surface, in a hollow with no atom of the next layer beneath it.", "bond_from_its_Al_to_Cu_ang": 2.6}, "vdW-DF2": {"lattice_longer_by_percent": 5.4, "binding": "Its Al is bonded to 2 Cu of the surface.", "bond_from_its_Al_to_Cu_ang": 2.81}}, "orbital_levels_from_the_vacuum_eV": {"about": "An empty level within 1.2 eV of the vacuum is left out.", "r²SCAN+rVV10": {"free_adsorbate": {"highest_filled": -10.15, "lowest_empty": -1.97}}}, "runs_below": "They are those on the slab with its adsorbate, and any that ran out of memory. The references' had like inputs, and are left out with their warnings. The first steps were stopped after six on purpose, which the DFT code can call a failure.", "run_times": ["relaxations with a learned potential, and not DFT (68 atoms): 16 s on one shared H100.", "search for poses with the learned potential PET-MAD-S 1.6.0 and D3 (68 atoms): 630 s on 16 vCPUs (Intel Xeon).", "r²SCAN+rVV10 first steps from several poses in the DFT code, 3 runs (68 atoms): 383 to 672 s each on 8 vCPUs (AMD EPYC, Intel Xeon).", "r²SCAN+rVV10 relaxation, 4 runs (68 atoms): 134 to 207 s each on 8 vCPUs (AMD EPYC).", "r²SCAN+rVV10 forces at displaced structures, for vibrations, in the DFT code, 2 runs (68 atoms): 2,612 to 2,967 s each on 8 vCPUs (AMD EPYC).", "r²SCAN+rVV10 single point, 3 runs (68 atoms): 286 to 1,641 s each on 8 vCPUs (AMD EPYC).", "rev-vdW-DF2 relaxation (68 atoms): 182 s on 8 vCPUs (AMD EPYC).", "rev-vdW-DF2 single point (68 atoms): 73 s on 16 vCPUs (AMD EPYC).", "vdW-DF2 relaxation (68 atoms): 321 s on 8 vCPUs (AMD EPYC).", "vdW-DF2 single point (68 atoms): 93 s on 16 vCPUs (AMD EPYC)."]}